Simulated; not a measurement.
{"material": "amorphous Sb₂₅As₅Te₄₅Se₂₅", "nominal_atomic_percent": {"As": 5.0, "Sb": 25.0, "Se": 25.0, "Te": 45.0}, "how_its_cells_were_made": "A learned potential (a NEP) cooled 6 melts of about 100 atoms (starting temperature 1200 K) at 0.7 K/ps, under 0.3 GPa, and another, PET-MAD, annealed them. VASP, in r²SCAN+rVV10 without spin, then relaxed each glass's atoms and volume at 0 K. The melts were cooled under a load, which was chosen to bring six trial glasses near their measured densities. So fast a quench leaves more disorder than a real glass has, and the composition may really crystallise or unmix.", "cell": "Number 6 of 6. One cell's values scatter about the glass's.", "atoms_in_the_cell": {"As": 5, "Sb": 25, "Se": 25, "Te": 45}, "structure": {"method": "A learned potential's quench, last relaxed in r²SCAN+rVV10 by our DFT code.", "cubic_cell_side_angstrom": 14.941, "positions_angstrom": {"As": [[6.47, 3.22, 10.16], [13.16, 5.16, 11.44], [10.04, 13.44, 10.64], [2.49, 0.88, 13.25], [12.22, 7.27, 10.42]], "Sb": [[6.12, 14.25, 10.04], [7.22, 12.46, 13.66], [2.38, 2.48, 5.2], [8.66, 1.52, 13.09], [0.73, 10.31, 4.12], [12.77, 8.35, 14.4], [8.56, 12.08, 6.49], [14.93, 5.4, 5.44], [3.8, 12.91, 0.4], [4.97, 13.61, 6.35], [5.21, 6.19, 12.34], [14.36, 0.17, 4.49], [2.1, 2.77, 1.12], [11.58, 4.63, 2.52], [14.85, 12.34, 7.27], [5.92, 1.78, 4.25], [13.88, 2.17, 8.8], [2.19, 13.83, 10.31], [9.9, 9.88, 12.21], [3.63, 9.22, 0.42], [11.86, 13.24, 2.34], [6.65, 6.89, 8.41], [11.43, 6.24, 6.26], [13.41, 11.3, 11.45], [3.84, 8.83, 6.28]], "Se": [[7.42, 14.41, 6.9], [4.55, 14.56, 3.89], [1.96, 4.42, 6.84], [2.11, 11.55, 6.01], [11.58, 10.69, 14.08], [5.83, 14.4, 12.65], [13.24, 12.58, 4.38], [12.81, 4.04, 6.25], [10.66, 7.34, 12.28], [3.53, 11.08, 2.26], [6.3, 13.46, 0.98], [0.2, 2.95, 3.84], [11.37, 10.4, 10.05], [4.08, 3.5, 3.42], [14.31, 0.66, 10.94], [6.54, 9.15, 0.81], [5.15, 8.95, 9.0], [4.14, 10.99, 13.54], [4.14, 1.95, 14.65], [7.23, 2.07, 1.32], [12.44, 6.92, 3.36], [6.57, 8.36, 11.7], [0.7, 2.43, 13.76], [4.23, 12.44, 9.53], [12.56, 0.82, 2.74]], "Te": [[11.38, 2.21, 13.81], [5.4, 6.45, 5.83], [7.84, 11.98, 10.04], [1.64, 5.33, 12.85], [2.27, 7.89, 4.03], [9.62, 5.3, 0.53], [11.62, 13.24, 8.42], [11.88, 0.75, 7.23], [1.39, 14.4, 2.46], [9.64, 13.89, 14.13], [0.44, 5.03, 10.09], [14.27, 8.59, 11.99], [0.61, 10.91, 9.57], [6.15, 7.69, 3.12], [0.05, 6.38, 1.97], [9.07, 0.9, 10.32], [7.47, 3.58, 7.7], [2.6, 7.95, 8.61], [1.34, 14.83, 7.8], [2.87, 7.81, 12.31], [5.14, 2.04, 7.09], [10.18, 9.28, 2.54], [14.63, 7.43, 7.66], [8.35, 11.37, 2.12], [3.29, 1.5, 10.82], [8.53, 8.32, 4.57], [14.4, 14.05, 0.46], [2.59, 5.6, 0.72], [9.37, 2.28, 4.93], [9.25, 13.31, 3.87], [13.65, 9.46, 5.97], [8.05, 4.44, 11.79], [9.61, 1.69, 2.24], [11.65, 3.45, 10.11], [7.8, 7.83, 13.92], [10.16, 5.81, 8.84], [12.33, 14.9, 12.39], [0.21, 9.52, 0.68], [9.08, 8.43, 8.05], [9.26, 5.12, 4.72], [4.48, 5.0, 9.89], [13.39, 4.91, 0.17], [0.68, 11.95, 14.11], [6.16, 11.18, 5.4], [7.17, 4.7, 1.64]]}}, "density": {"method": "The volume that VASP's r²SCAN+rVV10 gave after the learned potential's quench.", "known_error": "It was about 4% under the measured density in 32 chalcogenide glasses and films.", "g_per_cm3": 5.54}, "thermal_conductivity": {"method": "Calculated by the harmonic theory of Allen and Feldman, in r²SCAN+rVV10 without spin, by our plane-wave PAW DFT code. That relaxed the cell's atoms again at its volume, to 0.003 eV/Å, and found its force constants by perturbation theory, at 300 eV and Γ. They were interpolated to 4×4×4 wavevectors, with the long-ranged forces of the Born charges. A mode's diffusivity sums its couplings to the others by the heat flux, and we gave that sum's delta function a Gaussian's standard deviation of 0.29 meV, which is four spacings of the lower half of the modes. The modes have Bose–Einstein statistics, and the structure is frozen at every temperature. Anharmonicity, the long free paths of sound waves, any electrons' heat and a film's interfaces are left out.", "known_error": "It usually reads low, and it failed its check on changes. For about 35 chalcogenide glasses and films at room temperature, it gave a median of about 0.75 of the measured value, and 0.6 to 1.15 for eight in ten. Most bulk selenides read about 0.7, as did Ge₂Sb₂Te₅, the best-measured film, while one laboratory's films and two Te-rich glasses mostly read high. It followed the changes among bulk Ge–Ga–Se glasses, but among like tellurides it did worse than assuming none. Other temperatures are unchecked, and many such glasses soften or crystallise below 600 K.", "cautions": ["Some of these results are doubtful; see the notes after them."], "at_300_k_w_per_m_k": 0.15, "along_x_y_and_z_at_300_k_w_per_m_k": [0.165, 0.131, 0.153], "by_temperature_w_per_m_k": {"100 K": 0.14, "150 K": 0.145, "200 K": 0.148, "250 K": 0.149, "300 K": 0.15, "400 K": 0.15, "500 K": 0.151, "600 K": 0.151}, "notes_on_the_results": {"cautions": ["In this cell, some interpolated modes away from Γ are imaginary, and are left out."]}}, "dielectric_response": {"method": "Perturbation theory in r²SCAN+rVV10 by our DFT code, on one shifted k-point, with the ions' part from the harmonic modes at Γ. One soft mode can dominate that part in a cell.", "known_error": "These weren't checked against measurements, and defect levels in a quenched cell's gap can inflate them. In 99 chalcogenide cells the electronic constant was a median 6% above that of a method in VASP, and the static one 9%. In this cell, the program warned that the k-points may be too few for this response.", "electronic_dielectric_constant": 15.2, "static_dielectric_constant": 38.3, "mean_born_charges_e": {"As": 1.79, "Sb": 3.48, "Se": -2.18, "Te": -0.92}}, "run_times": ["r²SCAN+rVV10 relaxation, perturbation theory with a field and Allen–Feldman sums in our DFT code (100 atoms): 3,414 s on 16 vCPUs (AMD EPYC)."]}